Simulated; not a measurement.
{"formula": "RbH", "space_group": "Fm-3m", "property": "the cohesive energy", "method": {"name": "diffusion Monte Carlo on cohesion, starting from the crystal as relaxed in r²SCAN+rVV10", "program": "QMCPACK 4.4.0; Quantum ESPRESSO 7.5", "as_run": ["QMCPACK calculated the energy by diffusion Monte Carlo, with the nodes of LDA's orbitals, for the structure that r²SCAN+rVV10 relaxed, and moved no atom."], "by_quantity": ["cohesive energy: diffusion Monte Carlo"], "in_general": "Fixed-node diffusion Monte Carlo on LDA's orbitals with ccECP pseudopotentials, extrapolated from two supercells and two time steps, without vibrations or spin–orbit coupling. In our tests this set-up missed twelve simple crystals' measurements without zero-point energy (Goldzak et al., 2022) by 0.05 eV per atom on average and 0.12 at most. r²SCAN's average was 0.06. This set-up missed some compounds of Ti or later groups' metals by up to 0.8. Quantum ESPRESSO gives the crystal's orbitals and size corrections, and QMCPACK its energy. The free atoms are QMCPACK's on PySCF's orbitals, or PySCF's alone for H, Li, Be, Na and Mg. Our own scripts extrapolate the energies.", "caveats": ["The error is that of the walks' statistics and of the extrapolation from two supercells to an endless crystal, with an allowance for the fixed nodes and the pseudopotentials. That allowance, 0.06 eV per atom, mostly cancels between two forms of one formula. But a run scatters by about 0.02, or about its statistical error where that is larger, and such scatter doesn't cancel."]}, "notes": ["QMCPACK calculated the energy by diffusion Monte Carlo, with the nodes of LDA's orbitals, for the structure that r²SCAN+rVV10 relaxed, and moved no atom.", "The error is that of the walks' statistics and of the extrapolation from two supercells to an endless crystal, with an allowance for the fixed nodes and the pseudopotentials. That allowance, 0.06 eV per atom, mostly cancels between two forms of one formula. But a run scatters by about 0.02, or about its statistical error where that is larger, and such scatter doesn't cancel. The statistical error is a chosen aim, which longer walks would lower."], "values": {"cohesive_energy_by_diffusion_Monte_Carlo_in_eV_per_atom": 1.84, "correction_by_diffusion_Monte_Carlo_to_the_cohesive_energy_in_eV_per_atom": -0.02}, "structure": {"cell": {"a": 5.948}, "sites": [["Rb", "4a", 0, 0, 0], ["H", "4b", 0.5, 0.5, 0.5]], "relaxed_in": "r²SCAN+rVV10", "starting_structure": "a measured one, of the deuterated compound, from the Crystallography Open Database"}, "notes_on_the_results": {"notes": ["Cohesive energy by diffusion Monte Carlo: 1.84 ± 0.07 eV per atom, from free atoms with the same pseudopotentials, without zero-point motion.", "r²SCAN+rVV10 itself gives 1.86 eV per atom, so the correction by diffusion Monte Carlo is −0.02 ± 0.07.", "The walks were in supercells of 12 and 54 atoms at a time step of 0.025 Ha⁻¹, and in the smaller at 0.05 too. Their cohesive energies were first corrected in LDA, by +0.002 and −0.001 eV per atom for their k-points, and by −0.379 and −0.084 for their size, after Kwee, Zhang and Krakauer (2008). The extrapolation to an endless crystal then changes the larger's by +0.030, and that to no time step by −0.021. The walks' statistics alone give an error of 0.013."], "on_the_method": {"uncertainty_of_the_calculation": {"cohesive energy": "0.07 eV per atom"}}}, "run_times": {"this_calculation": ["Quantum ESPRESSO, LDA ground states without and with the KZK finite-size correction (2 atoms, 288 k-points, 180 Ry cutoff): 15 s on 16 vCPUs (AMD EPYC)."]}}